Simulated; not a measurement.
{"formula": "AgPbSbS3", "space_group": "P2_1/c", "property": "Mössbauer parameters", "of": {"nucleus": "121Sb"}, "method": {"name": "r²SCAN", "program": "dft", "known_error": "In our tests its isomer shifts missed 16 measured ones by 0.5 mm/s on average, and its quadrupole couplings missed 83 measured ones of various elements, three of them Sb's, by 10% in the median."}, "notes": ["The parameters are for atoms at rest. Velocities are for the γ ray of 37.13 keV. The coupling is eQVzz, for the ground level's tabulated quadrupole moment Q of −543 mb (Stone, IAEA, INDC(NDS)-0833, 2021).", "The isomer shift is against InSb, from the density at the nucleus by a straight line that is fitted to the measured shifts of 16 sites. In our tests that line put InSb itself at +0.47 mm/s, and not at zero. How well it ranks similar crystals hasn't been tested.", "Spin–orbit coupling is left out, which can move the gradients at and beside Pb and Sb. In our tests it moved some heavy elements' by next to nothing, and Bi's in Bi₂Se₃ by over half.", "The remaining notes are on the crystal's structure and ground state.", "r²SCAN puts Cu's and Ag's filled d levels too high, so such a compound's gap is typically 0.6 to 1.1 eV too narrow, and can close.", "With spin–orbit coupling a gap in r²SCAN is usually too narrow, so it needn't be nearer the real one than the gap without."], "caution": "The crystal's structure or ground state is in some doubt; see the notes after the results.", "values": {"sites": {"Sb": {"isomer_shift_mm_per_s": -5.56, "quadrupole_coupling_mm_per_s": 7.24, "Vzz_1e21_V_per_m2": -16.5, "asymmetry": 0.41, "Vzz_axis": "at 51° to its shortest bond (to S)"}}}, "structure": {"cell": {"a": 5.806, "b": 12.06, "c": 8.325, "beta": 92.16}, "sites": [["Ag", "4e", 0.2322, 0.078, 0.1308], ["Pb", "4e", 0.2609, 0.0817, 0.6483], ["Sb", "4e", 0.2639, 0.7477, 0.1089], ["S", "4e", 0.2294, 0.5934, 0.9049], ["S", "4e", 0.2443, 0.5879, 0.4337], ["S", "4e", 0.3022, 0.2186, 0.3631]], "relaxed_in": "r²SCAN", "starting_structure": "a calculated one from the Materials Project"}, "ground_state": {"method": "r²SCAN", "program": "dft", "energy_above_hull_meV_per_atom": 48, "magnetic_order": "none"}, "notes_on_the_results": {"notes": ["By Löwdin's projections, Sb's valence shell holds 1.84 s and 2.42 p electrons, of which the p orbital along the axis of Vzz holds 0.93 electrons, and the two across it 0.75 each on average. These counts move charge from anions to cations, so they compare only between sites with like neighbours, and to about 0.03 electron. In our tests an imbalance of under 0.2 electron followed the gradient poorly. In a few test crystals an s electron was worth about −19 mm/s of shift, and a p electron +1.", "The remaining notes are on the crystal's structure and ground state.", "Another structure of this formula, a measured one (COD 9011427) in space group P2_1/c too but with its atoms arranged differently, lies 41 meV per atom below the crystal.", "The ground state's band edges weren't searched for again with spin–orbit coupling, so its gap with that may be too wide."]}, "run_times": {"this_property": ["r²SCAN single point with electric field gradients (24 atoms, 84 k-points): 19 s on 16 vCPUs (AMD EPYC).", "r²SCAN single point (24 atoms, 84 k-points): 25 s on 16 vCPUs (AMD EPYC).", "Together these used 12 vCPU-minutes."]}}